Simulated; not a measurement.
{"formula": "BaCoNpO5", "space_group": "C2/c", "property": "magnetic ground state among collinear orders", "method": {"name": "r²SCAN+U (U = 2.3 eV on Co and 1 eV on Np)", "program": "dft", "known_error": "On oxides and halides with a U in our tests, it told rightly whether a magnet has a net moment or is an antiferromagnet in 158 of 184, missed measured ordered moments by 0.3 μB on average, and gave an order to 10 of 11 that really have none."}, "notes": ["The moments are spins alone, and a site's is that within a sphere whose radius is about 0.4 of its atom's shortest bond.", "A label such as O1 counts that element's sites, in the structure's order.", "The values with spin–orbit coupling rest on a further run, with no atom moved and the spins started along c. All the others leave it out. A small change in an actinide's spin doesn't show that the coupling matters little.", "The moments on neptunium are the spins alone, without the orbital moment, which opposes the spin and is usually as large or larger. The real moments on neptunium, and their order, may be quite different, or they may vanish.", "In our tests on oxides, the gap in r²SCAN with a U missed measured ones by 0.5 eV on average, and was about as often too wide as too narrow.", "With spin–orbit coupling a gap in r²SCAN+U is usually too narrow, so it needn't be nearer the real one than the gap without."], "caution": "Some of these results are doubtful; see the notes after them.", "structure": {"cell": {"a": 7.207, "b": 9.809, "c": 7.983, "beta": 113.42}, "sites": [["Ba", "4e", 0, 0.333, 0.25], ["Co", "4e", 0, 0.6889, 0.25], ["Np", "4a", 0, 0, 0], ["O", "4e", 0, 0.067, 0.25], ["O", "8f", 0.0901, 0.1948, 0.5958], ["O", "8f", 0.2056, 0.4402, 0.9094]], "relaxed_in": "r²SCAN+U (U = 2.3 eV on Co and 1 eV on Np)", "starting_structure": "a calculated one from the Alexandria database"}, "values": {"magnetic_order": "ferromagnetic", "kind_of_order_is_decided_in_this_method": true, "net_moment_μB_per_formula_unit": 4.0, "magnetisation_T": 0.36, "site_moments_μB": {"Co": 2.47, "Np": 1.11, "O1": -0.05}, "with_spin_orbit": {"sizes_of_spin_moments_μB": {"Co": 2.47, "Np": 1.02}, "net_spin_moment_μB_per_formula_unit": 3.94}, "without_it_on_the_same_k_points": {"sizes_of_spin_moments_μB": {"Co": 2.47, "Np": 1.11}, "net_spin_moment_μB_per_formula_unit": 4.0}, "list_of_orders": [{"order": "parallel spins", "energy_meV_per_magnetic_atom": 0}, {"order": "spins opposed in half of the Co–Np pairs at 3.65 Å, none at 3.83 Å and all of the Np–Np pairs at 3.99 Å", "energy_meV_per_magnetic_atom": 1.7}, {"order": "spins opposed in all of the Co–Np pairs at 3.65 Å, none at 3.83 Å and none of the Np–Np pairs at 3.99 Å", "energy_meV_per_magnetic_atom": 7.1}, {"order": "Co opposed to Np (spins opposed in all of the Co–Np pairs at 3.65 Å, all at 3.83 Å and none of the Np–Np pairs at 3.99 Å)", "energy_meV_per_magnetic_atom": 32}]}, "ground_state": {"method": "r²SCAN+U", "program": "dft", "energy_above_hull_meV_per_atom": 67}, "notes_on_the_results": {"notes": ["By their coarse meshes of k-points, the list's energies can be several meV off.", "The pairs that O bridges at over 140° are Co–O–Np at 3.83 Å (145°); and Np–O–Np at 3.99 Å (144°).", "This is the lowest state found from 13 collinear starts. The list's distances and energies, per Co or Np atom, are from rougher runs with fewer k-points, on the structure relaxed from parallel spins. With the full k-points, and relaxed only where that promised a gain, the best other state lies 1.7 meV per Co or Np atom higher. The gap depends on the magnetic order: on the k-points of the final runs in r²SCAN+U, an order with opposed spins at +1.7 meV per Co or Np atom has a gap about 0.4 eV wider than the given order's. The list leaves out further states, from +7.7 up.", "The electrons with a U may settle in several states, and this is the lowest that a search found in this cell."]}}